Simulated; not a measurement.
{"formula": "CdZn4Te4S", "space_group": "Imm2", "property": "point defect", "of": {"defect": "Zn vacancy", "site": ["Zn", "4d", 0, 0.2031, 0.0543]}, "method": {"name": "r²SCAN+rVV10 supercell at one k-point, searched from several starting structures in PBEsol, corrected for its size, and set against HSE06's band edges", "program": "VASP 6.6.1, with our DFT code for the band edges and the permittivity, and pydefect 0.10.1 for the correction", "known_error": "This sort of defect wasn't checked systematically, but donors' levels deeper than 0.1 eV were 0.4 eV from measured ones on average, and anion vacancies' 0.6 eV; formation energies were 0.5 eV off for Schottky and Frenkel pairs, nearly all in halides, and a like calculation of neutral oxygen vacancies was 0.8 eV off."}, "notes": ["Charges from +4 to −2 were calculated, in a supercell of 50 atoms whose images lie 10.5 Å apart. There, at one mean-value k-point, away from Γ, VASP relaxed 29 defect structures with PBEsol, and then, with r²SCAN+rVV10, the best at each charge that the defect held. A relaxation stops, often at its first step in the second functional, once it is predicted to gain under 4 meV more in the first or 8 meV in the second, and that gain is counted. One that runs out of steps may have up to 50 meV left. The size correction (after Kumagai and Oba) uses a static permittivity of 10.2 to 10.3 by axis. Of two sites it is on the one that is lowest at a charge of −2, by 0.05 eV in PBEsol. Its other charges were started only there, and on another site its levels may differ.", "The remaining notes are on the crystal's structure and ground state.", "The gap in r²SCAN+rVV10 is typically 20 to 30% too narrow, by our tests.", "With spin–orbit coupling a gap in r²SCAN+rVV10 is usually too narrow, so it needn't be nearer the real one than the gap without."], "caution": "Some of these results are doubtful; see the notes after them.", "structure": {"cell": {"a": 4.276, "b": 21.19, "c": 6.039}, "sites": [["Cd", "2a", 0, 0, 0], ["Zn", "4d", 0, 0.2031, 0.0543], ["Zn", "4d", 0, 0.4078, 0.0528], ["Te", "4d", 0, 0.1009, 0.3018], ["Te", "4d", 0, 0.3045, 0.3023], ["S", "2b", 0, 0.5, 0.2638]], "relaxed_in": "r²SCAN+rVV10", "starting_structure": "a calculated one, made by putting other elements into a structure from the Materials Project or the Crystallography Open Database and relaxing it with the learned potential PET-OMat"}, "values": {"host_band_gap_eV": 2.01, "stable_charges": [2, 0, -1, -2], "further_charges_may_be_stable": true, "transition_levels": [{"charges": "+2/0", "above_valence_band_eV": 0.03, "below_conduction_band_eV": 1.98}, {"charges": "0/-1", "above_valence_band_eV": 0.2, "below_conduction_band_eV": 1.81}, {"charges": "-1/-2", "above_valence_band_eV": 0.5, "below_conduction_band_eV": 1.51}], "formation_energy_with_fermi_level_at_valence_band_top_eV": {"+3": 2.25, "+2": 1.88, "+1": 1.95, "0": 1.95, "-1": 2.15, "-2": 2.66}, "formation_energy_with_fermi_level_in_mid_gap_eV": 0.64, "growth_for_these_energies": {"favours_the_defect": "most", "chemical_potentials_from_elements_at_0_K_eV": {"Zn": -1.07}, "in_equilibrium_with": ["the phases into which the crystal would decompose, in its place", "elemental Te", "solid ZnTe from the Materials Project"]}, "opposite_growth": {"chemical_potentials_from_elements_at_0_K_eV": {"Zn": -0.04}, "in_equilibrium_with": ["the phases into which the crystal would decompose, in its place", "elemental Cd", "solid CdTe from the Materials Project", "solid ZnTe from the Materials Project"], "adds_to_formation_energy_eV": 1.03}, "unpaired_electrons": {"+2": 0, "0": 0, "-1": 1, "-2": 0}}, "ground_state": {"method": "r²SCAN+rVV10", "program": "our DFT code", "energy_above_hull_meV_per_atom": 28, "magnetic_order": "none"}, "notes_on_the_results": {"notes": ["Aligned by the mean electrostatic potential, HSE06's valence-band top lies 0.26 eV below r²SCAN+rVV10's, and its conduction-band bottom 0.22 eV above r²SCAN+rVV10's, whose gap is 1.53 eV with the supercell's settings. These values leave out spin–orbit coupling, which narrows the ground state's gap by 0.20 eV. Unless it is said below, a deep level stays put while those edges move, so its depth changes by that edge's shift.", "The level (+2/0) takes more than one electron at once, but there the charge +1 lies 0.04 eV higher, so near that a negative U isn't shown. At a charge of −1 the hole has a wide orbital made of the band's own states, so that hole's energy is counted from the valence-band top, and moves with it from r²SCAN to HSE06.", "At a charge of −2, its 4 nearest Te (at first 2.63 Å away) move about 0.15 Å inwards. At a charge of −1, with one unpaired electron and 32% of the atoms' spin on two Te, its 4 nearest Te (at first 2.63 Å away) move about 0.2 Å inwards. At a charge of 0, one Te atom nearby moves 1.0 Å towards the site, and then has 2 Zn at 2.68 Å and 1 Te at 2.89 Å. At a charge of +2, one Te atom nearby moves 1.8 Å towards the site, and then has 2 Te at 2.82 to 2.87 Å and 1 Zn at 2.84 Å.", "These energies put the crystal 28 meV per atom above its competing phases of other formulas, which is within the functional's error, so it is taken as level with them, which narrows the chemical potentials' range or fixes them.", "The following capture's numbers are only for information, and aren't settled, since a carrier has a wide orbital, which so small a cell confines. At a charge of −1 the defect can capture an electron from the conduction-band bottom, which frees 1.51 eV. The atoms then move, by 1.6 amu^½ Å in mass-weighted distance, and give 0.10 eV to phonons, so the emission peaks at 1.41 eV. Of that relaxation, 0.06 eV is the correction for the cell's size, mostly for the ions' polarisation beyond it. The motion and its forces are only those within the cell. They relax too little within the cell for the phonons' energy to be told from noise, but by a classical estimate the band is 0.17 eV wide at half its height at 300 K. As it came, that energy is 20 meV, for a Huang–Rhys factor of 5.1, which is only for information. The two states' parabolas cross 4.9 eV up, which is the classical barrier to capture without light. Any error in HSE06's gap passes into these energies.", "At a charge of 0 or above, the vacancy's holes can bond the anions around it in many ways. So further starting structures brought those anions together, or moved one towards the empty site. The most promising new structures, if any, were also relaxed in r²SCAN+rVV10, and count where it finds them clearly lower. A still lower one isn't ruled out. That near the valence-band top, and at so high a charge, (+2/0) may not lie in the gap at all, given the error of the correction for the cell's size.", "With the Fermi level at the valence-band top, the formation energy is 2.91 eV at a charge of +4. By these runs that charge is never stable, and in a larger cell the defect may not keep it.", "With the Fermi level less than 0.68 eV below the conduction-band bottom its energy is below zero, so it would form until it had pushed the Fermi level back.", "At a charge of +3, where it isn't stable, the last carriers may be the band's own, which only so small a cell holds near the defect. The level (+2/0) lies inside r²SCAN's own valence band, and would leave the gap if it moved with that edge to HSE06's. Only the nearest neighbours are listed, so longer bonds may be left out."]}, "run_times": {"this_property": ["Our DFT code, r²SCAN single point (10 atoms, 36 k-points): 5 s on 4 vCPUs (AMD EPYC 9R45).", "Our DFT code, r²SCAN single point (10 atoms, 200 k-points): 8 s on 16 vCPUs (Intel Xeon).", "Our DFT code, r²SCAN single point with band energies, 3 runs (10 atoms): from 15 s (36 k-points, bands at 4 k-points) to 32 s (36 k-points, bands at 60 k-points) on 4 vCPUs (Intel Xeon), summing to 68 s.", "Our DFT code, HSE06 single point with band energies (10 atoms, 48 k-points, bands at 1 k-point): 57 s on 16 vCPUs (AMD EPYC).", "Our DFT code, r²SCAN DFPT Γ-point phonons, permittivity and Born charges with their ground state (10 atoms, 64 k-points, 432-point k-mesh for the density and further k-points of its own for the field's response): 7 s on one H100 GPU.", "pydefect, finite-size charge corrections, 29 runs: 2 to 4 s each on 4 vCPUs, summing to 74 s.", "Its runs, timed or not, include those on the perfect crystal, and any on an element, but not those behind its hull of competing phases."]}}